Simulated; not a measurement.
{"formula": "La3Pd12Sn", "space_group": "P4/mmm", "property": "electric field gradients and quadrupole couplings", "method": {"name": "r²SCAN", "program": "dft", "known_error": "In our tests on 74 crystals, 83 quadrupole couplings of various elements lay typically 10% from the measured ones, and within 25% four times in five, though small ones can be far off."}, "notes": ["Spin–orbit coupling is left out, which can move the gradients at and beside Sn. In our tests it moved some heavy elements' by next to nothing, and Bi's in Bi₂Se₃ by over half."], "caution": "Some of these results are doubtful; see the notes after them.", "structure": {"cell": {"a": 4.176, "c": 16.447}, "sites": [["La", "1a", 0, 0, 0], ["La", "2g", 0, 0, 0.2563], ["Pd", "1c", 0.5, 0.5, 0], ["Pd", "1d", 0.5, 0.5, 0.5], ["Pd", "2h", 0.5, 0.5, 0.2591], ["Pd", "4i", 0, 0.5, 0.1287], ["Pd", "4i", 0, 0.5, 0.387], ["Sn", "1b", 0, 0, 0.5]], "relaxed_in": "r²SCAN", "starting_structure": "a calculated one from the Alexandria database"}, "values": {"sites": null}, "ground_state": {"method": "r²SCAN", "program": "dft", "energy_above_hull_meV_per_atom": 13, "magnetic_order": "none"}, "notes_on_the_results": {"notes": ["The gradients are for atoms at rest. Vzz is the tensor's principal value of largest size, in 10²¹ V/m², and η its asymmetry. C_Q is the size of eQVzz/h, for ¹³⁹La, which has spin 7/2 and Q = +206 mb (Stone, IAEA, INDC(NDS)-0833, 2021). A site's number counts its element's sites in the structure's order. None is given as a value, since a gradient at La didn't settle.", "At La1, Vzz = −0.108 along c and η = 0, so ¹³⁹La has C_Q = 0.538 MHz and its highest NQR line at 0.115 MHz. A coarser mesh of k-points changes it by 27%.", "The gradient at La2 didn't settle, since its Vzz of about −0.27 changes by 0.07 on a coarser mesh of k-points.", "Vzz at other sites: Pd1 −12.6, Pd2 −8.37, Pd3 −13.9, Pd4 −12.7, Pd5 −10.2, Sn −4.48.", "At another element's site that isn't called unsure, a coarser mesh of k-points may change the gradient by up to a quarter, or by 0.04 × 10²¹ V/m² where it is small."]}, "run_times": {"this_property": ["r²SCAN single point with electric field gradients (16 atoms, 676 k-points): 31 s on 16 vCPUs (Intel Xeon).", "r²SCAN single point with electric field gradients (16 atoms, 288 k-points): 78 s on 4 vCPUs (Intel Xeon).", "Together these used 13 vCPU-minutes."]}}